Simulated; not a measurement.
{"formula": "NiPt3Si4", "space_group": "P2_1/m", "property": "relaxed structure and formation energy", "method": {"name": "r²SCAN", "program": "our DFT code", "known_error": "On alloys and other crystals with few anions or none in our tests, it missed measured formation enthalpies by 0.05 eV per atom and volumes by 1.5% on average. Its competing phases and elements may have used one too. Put on one zero, their energies agreed within 0.13 meV per atom in nine of ten, but about one magnetic run in fifty ended in another state."}, "notes": ["A learned potential took the relaxation's first steps, and DFT finished it. No distortion of lower symmetry was looked for, except any that an order of spins or orbitals brings, so the crystal may be unstable against one.", "The values with spin–orbit coupling rest on a further run, with no atom moved. All the others leave it out. In our tests on six compounds, our DFT code and VASP differed by 0.01 eV per atom on average in the coupling's effect on the formation energy.", "The hull is built from a list of measured and predicted phases of these elements, in the same method. Most of those were relaxed by a learned potential and then loosely by DFT, which in a few left the potential's cell as it was.", "In our tests the cohesive energies of 22 transition metals missed by 0.4 eV per atom on average, and a compound carries its elements' errors in proportion.", "The states at the Fermi level are averaged over about 0.1 eV.", "A label such as Pt1 counts that element's sites, in the structure's order.", "The formation energy is relative to ferromagnetic fcc Ni, fcc Pt and diamond Si."], "structure": {"cell": {"a": 5.475, "b": 3.542, "c": 11.809, "beta": 90.08}, "sites": [["Ni", "2e", 0.002, 0.25, 0.3491], ["Pt", "2e", 0.5013, 0.25, 0.9006], ["Pt", "2e", 0.503, 0.25, 0.4035], ["Pt", "2e", 0.9995, 0.25, 0.841], ["Si", "2e", 0.306, 0.25, 0.7001], ["Si", "2e", 0.3152, 0.25, 0.217], ["Si", "2e", 0.82, 0.25, 0.0419], ["Si", "2e", 0.8422, 0.25, 0.5395]], "relaxed_in": "r²SCAN", "before_relaxation": {"source": "an ordered model of a disordered alloy, made by putting other elements into a structure from the Materials Project or the Crystallography Open Database and relaxing it with the learned potential PET-OMat", "space_group": "P2_1/m", "cell": {"a": 5.496, "b": 3.576, "c": 11.861, "beta": 90.22}, "sites": [["Ni", "2e", 0.0016, 0.25, 0.3495], ["Pt", "2e", 0.5011, 0.25, 0.9006], ["Pt", "2e", 0.5023, 0.25, 0.4044], ["Pt", "2e", 0.9989, 0.25, 0.841], ["Si", "2e", 0.3077, 0.25, 0.7002], ["Si", "2e", 0.3163, 0.25, 0.2169], ["Si", "2e", 0.8205, 0.25, 0.0419], ["Si", "2e", 0.8427, 0.25, 0.5399]]}}, "values": {"formation_energy_eV_per_atom": -0.634, "energy_above_hull_meV_per_atom": 5, "cohesive_energy_eV_per_atom": 5.68, "band_gap_eV": 0.0, "states_at_fermi_level_per_eV_per_atom": 0.25, "unenhanced_sommerfeld_coefficient_mJ_per_K2_per_mol_of_atoms": 0.59, "density_g_per_cm3": 10.97, "volume_Å3_per_atom": 14.32, "magnetic_order": "none", "formation_energy_with_spin_orbit_eV_per_atom": -0.618, "band_gap_with_spin_orbit_eV": 0.0, "states_at_fermi_level_with_spin_orbit_per_eV_per_atom": 0.26, "dimensions_of_bonding": 3, "is_polar": false, "nearest_neighbours_Å": {"Ni–Si": 2.32, "Pt–Si": 2.36}, "neighbours": {"Ni": "6 Si at 2.32 to 2.51 Å and 4 Pt (1 at 2.81, 1 at 2.82 and 2 at 2.86 Å)", "Pt1": "6 Si at 2.41 to 2.60 Å and 4 Pt (1 at 2.82, 1 at 2.84 and 2 at 2.94 Å)", "Pt2 and Pt3": "6 Si at 2.36 to 2.68 Å, 2 Ni at 2.81 to 2.86 Å and 2 Pt at 2.82 to 2.89 Å", "Si1": "4 Pt (1 at 2.36, 2 at 2.39 and 1 at 2.60 Å) and 2 Ni at 2.51 Å", "Si2": "1 Ni at 2.32 Å and 5 Pt (1 at 2.43, 2 at 2.47 and 2 at 2.56 Å)", "Si3": "6 Pt at 2.41 to 2.59 Å and 2 Si at 2.83 Å", "Si4": "3 Ni (2 at 2.37 and 1 at 2.41 Å), 3 Pt (1 at 2.45 and 2 at 2.68 Å) and 2 Si at 2.65 Å"}, "shortest_distances_of_other_pairs_Å": {"Ni–Ni": 3.54}, "lowest_mixture_of_other_formulas": [{"formula": "PtSi", "space_group": "Pnma", "share_of_atoms": 0.5, "formation_energy_eV_per_atom": -0.69, "structure_is_from": "the Materials Project"}, {"formula": "NiPtSi2", "space_group": "P2_1/m", "share_of_atoms": 0.5, "formation_energy_eV_per_atom": -0.589, "structure_is_by_analogy": true}], "energy_above_that_mixture_meV_per_atom": 5}, "notes_on_the_results": {"notes": ["Another structure of this formula, one from our own calculations in space group Pm, lies 1 meV per atom below the crystal, which counts as a tie, and has nearly the same volume.", "No lower state came from starting with parallel or opposed spins.", "Its electrons could fill whole bands, but these overlap the next by at least 1.90 eV."]}, "run_times": {"relaxation_and_ground_state": ["The learned potential PET-OMat, first guess at the structure, which DFT may not use (16 atoms): 10 s on 4 vCPUs (Intel Xeon).", "Our DFT code, r²SCAN single point, 2 runs (16 atoms): 13 s (140 k-points, light settings) and 21 s (48 k-points, spin-polarised) on 4 vCPUs (AMD EPYC).", "Our DFT code, r²SCAN single point, 12 runs: from 6 s (16 atoms, 168 k-points, light settings) to 34 s (32 atoms, 96 k-points, spin-polarised, light settings) on 16 vCPUs (AMD EPYC), summing to 3.1 min.", "Our DFT code, r²SCAN relaxation, 2 runs (16 atoms, 5 steps): 13 s (160 k-points) and 22 s (360 k-points) on 16 vCPUs (AMD EPYC).", "Our DFT code, r²SCAN single point with band energies (16 atoms, 192 k-points, bands at 271 k-points): 24 s on 16 vCPUs (AMD EPYC).", "Our DFT code, r²SCAN single point with density of states (16 atoms, 96 k-points, 768-point k-mesh for the density of states): 17 s on 16 vCPUs (AMD EPYC).", "Our DFT code, r²SCAN+SOC single point with density of states (16 atoms, 96 k-points, 768-point k-mesh for the density of states): 60 s on 16 vCPUs (AMD EPYC).", "Together these used 89 vCPU-minutes."]}}